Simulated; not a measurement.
{"formula": "PuH2Br", "space_group": "R-3m", "property": "phonon spectrum", "method": {"name": "harmonic phonons by finite displacements in r²SCAN+rVV10", "program": "The DFT code for the forces and phonopy 4.13 for the interpolation, with our own scripts for the force constants and sums", "known_error": "Our tests against measurement had no spectrum whose electrons changed their state."}, "notes": ["Wavevectors q are in the reciprocal axes of the conventional cell.", "The vibrations are calculated without spin–orbit coupling, which can shift them with such heavy atoms.", "We haven't tested the vibrations of any compound of Np, Pu, Am or Cm against measurement.", "The remaining notes are on the crystal's structure and ground state.", "A partly filled 5f shell has several states in r²SCAN, and a calculation can end in one that is up to 0.1 eV per atom above the lowest, with another gap and another ranking of the magnetic orders.", "r²SCAN puts the filled 5f levels of plutonium too high and the empty ones too low, so the real gap may be much wider than r²SCAN's.", "The ground state's two gaps alone don't show whether spin–orbit coupling has inverted the bands.", "With spin–orbit coupling a gap in r²SCAN+rVV10 is usually too narrow, unless the bands are inverted, so it needn't be nearer the real one than the gap without.", "r²SCAN+rVV10 can choose the wrong magnetic order, or give one to a crystal that really has none."], "caution": "Some of these results are doubtful; see the notes after them.", "structure": {"cell": {"a": 3.842, "c": 31.096}, "sites": [["Pu", "6c", 0, 0, 0.1141], ["H", "6c", 0, 0, 0.1877], ["H", "6c", 0, 0, 0.4544], ["Br", "6c", 0, 0, 0.283]], "relaxed_in": "r²SCAN+rVV10", "starting_structure": "a calculated one, made by putting other elements into a structure from the Materials Project or the Crystallography Open Database and relaxing it with the learned potential PET-OMat"}, "values": {"has_imaginary_modes": null, "highest_frequency_cm-1": null, "mean_frequency_cm-1": null, "zero_point_energy_meV_per_atom": null, "vibrational_entropy_J_per_K_mol_atoms": null, "isochoric_heat_capacity_J_per_K_mol_atoms": null}, "ground_state": {"method": "r²SCAN+rVV10", "program": "dft", "energy_above_hull_meV_per_atom": 0, "magnetic_order": "antiferromagnetic"}, "notes_on_the_results": {"notes": ["The spectrum isn't settled, since shifts of the atoms by about 0.003 Å changed the energy or the moments by more than harmonic forces allow.", "So the following numbers, which the forces give all the same, don't count as values. They may be far off, and show neither that the crystal is stable nor that it would distort. They were found by frozen waves at 6 distinct wavevectors, interpolated by phonopy from a superlattice that is at least 7 Å across. Its magnetic state has less symmetry than its space group, as has any distortion that comes with it, which can split modes, and where it makes two kinds of one named point, the softer is listed. The lowest mode is 381i cm⁻¹ at q = (0, 0, 3/2).", "At Γ the optical modes are at 37, 38, 84, 108, 108, 113, 114, 164, 181, 555, 672, 734, 742, 788, 792, 1121, 1150, 1214, 1221, 1225 and 1231 cm⁻¹. That is without the field of a longitudinal wave, with which the highest is 1287 cm⁻¹. The whole spectrum's top is 1384 cm⁻¹.", "On the zone's boundary, where a wave doubles the cell, the lowest mode at each point is 381i cm⁻¹ at q = (0, 0, 3/2), 138i cm⁻¹ at q = (0, 1/2, 1) and 132i cm⁻¹ at q = (1/2, 0, 1/2).", "With every imaginary mode, which is 3.2% of all, taken as a real one of the same size, the sums over the zone give a mean frequency of 526 cm⁻¹, a zero-point energy of 97.8 meV per atom, and at 298 K an entropy of 23.3 and a heat capacity of 15.5 J/(K·mol of atoms).", "The remaining notes are on the crystal's structure and ground state.", "The ground state's moments on plutonium are the spins alone, without the orbital moments that spin–orbit coupling brings. The real moments on plutonium, and their order, may be quite different, or they may vanish.", "In its magnetic order, a distortion shifts atoms by up to 0.01 Å, which is averaged out in the structure that is given."]}, "run_times": {"this_property": ["r²SCAN+rVV10 single point, 65 runs (spin-polarised): from 1.8 min (16 atoms, 240 k-points) to 85 min (32 atoms, 120 k-points) on 16 vCPUs, summing to 20 h.", "PBEsol+U single point, 4 runs (16 atoms, spin-polarised): from 16 s (24 k-points, light settings) to 32 s (36 k-points) on 4 vCPUs (Intel Xeon), summing to 1.8 min.", "PBEsol+U search for the lowest filling of the orbitals, 2 runs (16 atoms, 12 k-points, spin-polarised, light settings): 17 s to 2.0 min each on 4 vCPUs (Intel Xeon).", "PBEsol+U relaxation, 2 runs (16 atoms, spin-polarised): 44 s (150 k-points, 2 steps) and 48 s (36 k-points, 12 steps) on 16 vCPUs (Intel Xeon).", "PBEsol+U single point with band energies, 2 runs (16 atoms, 150 k-points, spin-polarised): 18 s (bands at 20 k-points) and 39 s (bands at 84 k-points) on 16 vCPUs (Intel Xeon).", "PBEsol+U DFPT permittivity and Born charges with their ground state (16 atoms, 60 k-points, 240-point k-mesh for the field's response in a reduced basis, 448-point k-mesh for the sum of the electric susceptibility, spin-polarised): 3.3 min on 16 vCPUs (Intel Xeon).", "phonopy, phonon spectrum and thermal properties from given force constants (8 atoms): 3 s on 4 vCPUs (Intel Xeon).", "Together these used 320 vCPU-hours."]}}